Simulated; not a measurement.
{"formula": "TiNbMoZn", "space_group": "P4mm", "property": "Bader charges", "method": {"name": "r²SCAN, with Bader's analysis of the density", "program": "our DFT code", "known_error": "In our tests on over 100 crystals, our DFT code's and VASP's mean charges of an element differed by 0.01 e in the median, and by about 0.3 e at most, in perchlorates, where our DFT code's match a calculation with all the electrons."}, "notes": ["A Bader charge is not an oxidation state: in a salt it's usually smaller, and in an alloy it also counts how the atoms share the space.", "Our own script averages the atoms' charges, and gives any maximum of the density on a bond between two like atoms of a non-metal or metalloid to those atoms.", "Electrons between the atoms, as in an electride, count as an atom's unless the density has a maximum there."], "values": {"mean_charges_e": {"Ti": 1.16, "Nb": 0.56, "Mo": -0.88, "Zn": -0.84}, "mean_basin_volumes_Å3": {"Ti": 11.0, "Nb": 16.0, "Mo": 19.6, "Zn": 17.3}}, "structure": {"cell": {"a": 3.26, "c": 6.026}, "sites": [["Ti", "1a", 0, 0, 0], ["Nb", "1a", 0, 0, 0.4875], ["Mo", "1b", 0.5, 0.5, 0.2459], ["Zn", "1b", 0.5, 0.5, 0.7536]], "relaxed_in": "r²SCAN", "starting_structure": "a calculated one from the Alexandria database"}, "ground_state": {"method": "r²SCAN", "program": "our DFT code", "energy_above_hull_meV_per_atom": 37, "magnetic_order": "none"}, "run_times": {"this_property": ["Our DFT code, r²SCAN single point with Bader charges (4 atoms, 3,200 k-points): 39 s on 4 vCPUs (AMD EPYC)."]}}